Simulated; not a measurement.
{"formula": "ScTe4", "space_group": "P4/mcc", "property": "plasma frequency and Fermi velocity", "method": {"name": "r²SCAN+rVV10", "program": "The DFT code and BoltzTraP2 26.3.1", "known_error": "In our tests on 28 metals, its plasma frequencies missed the measured ones by 13% in the median and were mostly too high, most of all in the magnets Fe and FeSn, at 1.7 and 2.6 times the measured."}, "notes": ["BoltzTraP2 interpolated the bands from 450 irreducible k-points. The sums over the Fermi surface are at 300 K, without spin–orbit coupling. The plasma frequency is Drude's, unscreened. All electrons are taken to have one mean free path λ, which isn't calculated. Correlations that make electrons heavier are left out."], "values": {"plasma_frequency_eV": 2.93, "rms_fermi_velocity_1e5_m_per_s": 5.3, "resistivity_times_mean_free_path_1e-16_ohm_m2": 33.1, "lowest_plasma_frequency_eV": 0.83, "highest_plasma_frequency_eV": 3.55, "resistivity_times_mean_free_path_along_best_axis_1e-16_ohm_m2": 23.1, "resistivity_times_mean_free_path_along_worst_axis_1e-16_ohm_m2": 238}, "structure": {"cell": {"a": 6.384, "c": 7.654}, "sites": [["Sc", "2a", 0, 0, 0.25], ["Te", "8m", 0.151, 0.3346, 0]], "relaxed_in": "r²SCAN+rVV10", "starting_structure": "a calculated one, made by putting other elements into a structure from the Materials Project or the Crystallography Open Database and relaxing it with the learned potential PET-OMat"}, "ground_state": {"method": "r²SCAN+rVV10", "program": "dft", "energy_above_hull_meV_per_atom": 67, "magnetic_order": "none"}, "notes_on_the_results": {"notes": ["The plasma frequency is 3.55 eV in the ab plane and 0.83 along c, with a root mean square of 2.93. On their own k-mesh, these sums have 0.37 states per eV and atom at the Fermi level.", "The resistivity times λ is 23.1 × 10⁻¹⁶ Ω m² in the ab plane and 238 along c, with a harmonic mean of 33.1."]}, "run_times": {"this_property": ["r²SCAN+rVV10 single point with band energies, 7 runs (10 atoms, 150 k-points): from 7 s (bands at 36 k-points) to 24 s (bands at 320 k-points) on 16 vCPUs (AMD EPYC), summing to 2.1 min.", "BoltzTraP2, band interpolation and Boltzmann transport, 4 runs (10 atoms, 5 bands): from 3 s (36 irreducible k-points) to 4 s (450 irreducible k-points) on 4 vCPUs (Intel Xeon), summing to 14 s.", "Together these used 34 vCPU-minutes."]}}